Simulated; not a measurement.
{"formula": "Cs2U(BO3)2", "space_group": "R-3m", "property": "magnetic ground state among collinear orders", "method": {"name": "r²SCAN+U (U = 1 eV on uranium)", "program": "dft", "known_error": "On oxides and halides of Ce and uranium we have tested it on only two measured magnets, which are too few to give its error."}, "notes": ["The moments are spins alone, and a site's is that within a sphere whose radius is about 0.4 of its atom's shortest bond.", "The values with spin–orbit coupling rest on a further run, with no atom moved and the spins started along c. All the others leave it out. A small change in an actinide's spin doesn't show that the coupling matters little.", "The moments on uranium are the spins alone, without the orbital moment, which opposes the spin and is usually as large or larger. The real moments on uranium, and their order, may be quite different, or they may vanish.", "In our tests on UO₂, CeO₂ and CeF₃, the gap in r²SCAN+U was about 1 to 3 eV too narrow (against the measured gaps in Chen and Kaltsoyannis, J. Phys. Chem. C 126, 11426, 2022; Lukens et al., Chemical Science, 2023; and Itoh et al., Journal of Luminescence, 2009)."], "caution": "Some of these results are doubtful; see the notes after them.", "values": {"magnetic_order": "ferromagnetic", "kind_of_order_is_decided_in_this_method": false, "net_moment_μB_per_formula_unit": 2.0, "magnetisation_T": 0.13, "site_moments_μB": {"U": 1.7}, "with_spin_orbit": {"sizes_of_spin_moments_μB": {"U": 1.59}, "net_spin_moment_μB_per_formula_unit": 1.89}, "without_it_on_the_same_k_points": {"sizes_of_spin_moments_μB": {"U": 1.7}, "net_spin_moment_μB_per_formula_unit": 2.0}, "list_of_orders": [{"order": "spins opposed in all of the U–U pairs at 5.60 Å, half at 5.63 Å and half at 7.54 Å", "energy_meV_per_magnetic_atom": -0.2}, {"order": "spins opposed in none of the U–U pairs at 5.60 Å, none at 5.63 Å and all at 7.54 Å", "energy_meV_per_magnetic_atom": -0.1}, {"order": "spins opposed in none of the U–U pairs at 5.60 Å, all at 5.63 Å and none at 7.54 Å", "energy_meV_per_magnetic_atom": -0.1}, {"order": "parallel spins", "energy_meV_per_magnetic_atom": 0}]}, "structure": {"cell": {"a": 5.62, "c": 20.441}, "sites": [["Cs", "6c", 0, 0, 0.212], ["U", "3a", 0, 0, 0], ["B", "6c", 0, 0, 0.3958], ["O", "18h", 0.1421, 0.8579, 0.6034]], "relaxed_in": "r²SCAN+U (U = 1 eV on uranium)", "starting_structure": "a calculated one from the Alexandria database"}, "ground_state": {"method": "r²SCAN+U", "program": "dft", "energy_above_hull_meV_per_atom": 17}, "notes_on_the_results": {"notes": ["By their coarse meshes of k-points, the list's energies can be several meV off.", "The lowest orders that were compared lie within 1 meV per magnetic atom of each other, so in this method the crystal would order only below about 10 K, if at all, unless other pairs of spins couple more strongly.", "The magnetic order is undecided, since the lowest states are too close to rank with confidence. One of them has opposed spins and no net moment, and the values are for another.", "No state is clearly lower than this one, of those found from six collinear starts. The list's distances and energies, per U, are from rougher runs with fewer k-points, on the structure relaxed from parallel spins. With the full k-points, and relaxed only where that promised a gain, the best other state lies 0.2 meV per U lower. That is so slight that parallel spins are shown by convention. The gap depends on the order: in r²SCAN+U and on the same k-points, another state, with opposed spins and no net moment, has a gap that is 0.24 eV wider. The list leaves out further states, from 0.0 up.", "An order of the f orbitals strains the crystal by up to 0.4% and shifts atoms by up to 0.01 Å, which is averaged out in the structure that is given.", "The electrons with a U may settle in several states, and this is the lowest that a search found in this cell. The orbitals with a U have less symmetry than the starting structure, and the atoms were free to follow. A run that starts from free atoms' orbitals, with high parallel spins, ends instead in a metal. That lies 50 meV per atom above the lowest state that a search of the orbitals finds, with both on a starting guess that a learned potential had relaxed and DFT hadn't."]}}